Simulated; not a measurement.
{"formula": "CaMg14Hf", "space_group": "P-6m2", "property": "relaxed structure and formation energy", "method": {"name": "r²SCAN", "program": "dft", "known_error": "On alloys and other crystals with few anions or none in our tests, it missed measured formation enthalpies by 0.05 eV per atom and volumes by 1.5% on average. Its competing phases and elements may have used any of our builds. Put on one zero, their energies agreed within 0.13 meV per atom in nine of ten, but about one magnetic run in fifty ended in another state."}, "notes": ["A learned potential took the relaxation's first steps, and DFT finished it. No distortion of lower symmetry was looked for, except any that an order of spins or orbitals brings, so the crystal may be unstable against one.", "The values with spin–orbit coupling rest on a further run, with no atom moved. All the others leave it out.", "The hull is built from a list of measured and predicted phases of these elements, in the same method. Most of those were relaxed by a learned potential and then loosely by DFT, which in a few left the potential's cell as it was.", "In our tests the cohesive energies of 22 transition metals missed by 0.4 eV per atom on average, and a compound carries its elements' errors in proportion.", "The states at the Fermi level are averaged over about 0.1 eV.", "A label such as Mg1 counts that element's sites, in the structure's order.", "The formation energy is relative to fcc Ca, hcp Mg and hcp Hf.", "The relaxed crystal is itself among the listed phases, one from the Materials Project."], "caution": "Some of these results are doubtful; see the notes after them.", "values": {"formation_energy_eV_per_atom": 0.062, "energy_above_hull_meV_per_atom": 88, "cohesive_energy_eV_per_atom": 1.96, "band_gap_eV": 0.0, "states_at_fermi_level_per_eV_per_atom": 0.51, "unenhanced_sommerfeld_coefficient_mJ_per_K2_per_mol_of_atoms": 1.2, "density_g_per_cm3": 2.47, "volume_Å3_per_atom": 23.45, "magnetic_order": "none", "formation_energy_with_spin_orbit_eV_per_atom": 0.062, "band_gap_with_spin_orbit_eV": 0.0, "states_at_fermi_level_with_spin_orbit_per_eV_per_atom": 0.51, "dimensions_of_bonding": 3, "is_polar": false, "nearest_neighbours_Å": {"Mg–Hf": 3.1, "Mg–Mg": 3.1, "Ca–Mg": 3.25}, "neighbours": {"Ca": "12 Mg at 3.25 Å [anticuboctahedron]", "Mg1": "12 Mg (3 at 3.18, 3 at 3.21 and 6 at 3.25 Å) [anticuboctahedron]", "Mg2": "10 Mg at 3.17 to 3.33 Å and 2 Ca at 3.25 Å [anticuboctahedron]", "Mg3": "10 Mg at 3.10 to 3.27 Å and 2 Hf at 3.25 Å [anticuboctahedron]", "Mg4": "10 Mg (2 at 3.10, 4 at 3.24 and 4 at 3.25 Å), 1 Hf at 3.10 Å and 1 Ca at 3.25 Å [anticuboctahedron]", "Hf": "12 Mg (6 at 3.10 and 6 at 3.25 Å) [anticuboctahedron]"}, "lowest_mixture_of_other_formulas": [{"formula": "Mg", "share_of_atoms": 0.688}, {"formula": "CaMg2", "space_group": "P6_3/mmc", "share_of_atoms": 0.188, "formation_energy_eV_per_atom": -0.131, "structure_is_from": "the Materials Project"}, {"formula": "MgHf", "space_group": "P4/nmm", "share_of_atoms": 0.125, "formation_energy_eV_per_atom": -0.007, "structure_is_from": "Alexandria"}], "energy_above_that_mixture_meV_per_atom": 88}, "structure": {"cell": {"a": 6.498, "c": 10.262}, "sites": [["Ca", "1a", 0, 0, 0], ["Mg", "2h", "1/3", "2/3", 0.247], ["Mg", "3j", 0.5042, 0.4958, 0], ["Mg", "3k", 0.5008, 0.4992, 0.5], ["Mg", "6n", 0.8336, 0.1664, 0.2592], ["Hf", "1b", 0, 0, 0.5]], "relaxed_in": "r²SCAN", "before_relaxation": {"source": "a calculated one from the Alexandria database", "space_group": "P-6m2", "cell": {"a": 6.527, "c": 10.31}, "sites": [["Ca", "1a", 0, 0, 0], ["Mg", "2h", "1/3", "2/3", 0.2467], ["Mg", "3j", 0.5045, 0.4955, 0], ["Mg", "3k", 0.5001, 0.4999, 0.5], ["Mg", "6n", 0.8336, 0.1664, 0.2605], ["Hf", "1b", 0, 0, 0.5]]}}, "notes_on_the_results": {"notes": ["Learned potentials relaxed some other structures of this formula and put them higher, and DFT didn't calculate them, so one may still be lower. The nearest is in space group Amm2, and is estimated to lie about 15 meV per atom higher.", "No lower state came from starting with parallel or opposed spins. The first, coarse run had moments, which died in the relaxation."]}, "run_times": {"relaxation_and_ground_state": ["The learned potential PET-MAD, first guess at the structure, which DFT may not use (16 atoms): 10 s on 4 vCPUs (Intel Xeon).", "r²SCAN single point, 4 runs (16 atoms): from 26 s (144 k-points, light settings) to 46 s (144 k-points, spin-polarised, light settings) on 4 vCPUs (Intel Xeon), summing to 2.5 min.", "r²SCAN single point, 4 runs: from 37 s (16 atoms, 700 k-points) to 2.2 min (32 atoms, 72 k-points, spin-polarised, light settings) on 16 vCPUs (Intel Xeon), summing to 4.2 min.", "r²SCAN relaxation, 2 runs (16 atoms, 144 k-points, spin-polarised, 4 steps): 29 to 38 s each on 16 vCPUs (Intel Xeon).", "r²SCAN single point with band energies (16 atoms, 144 k-points, bands at 74 k-points): 30 s on 16 vCPUs (Intel Xeon).", "r²SCAN single point with density of states (16 atoms, 75 k-points, 600-point k-mesh for the density of states): 20 s on 16 vCPUs (Intel Xeon).", "r²SCAN+SOC single point with density of states (16 atoms, 75 k-points, 600-point k-mesh for the density of states): 37 s on 16 vCPUs (Intel Xeon).", "Together these used 2.0 vCPU-hours."]}}